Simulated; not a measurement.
{"material": "amorphous SiO₂/largely crystalline HfO₂ with an oxide layer of 50% V and 50% Y, at 3.6×10¹⁴ cations/cm²", "family": "thinner and thicker dipole layers between amorphous silica and largely crystalline hafnia", "design": {"dopant": "V", "codopant": "Y", "share": 50, "cations": 4}, "added_cations_1e14_per_cm2": {"V": 1.81, "Y": 1.81}, "method": "Learned potentials made this structure. NEP89 quenched the two films, and PET-MAD relaxed them, and then, with every mass set to 25 u, melted the middle of the stack at 5000 K, held it at 3200 K for 4.5 ps, cooled it to 1400 K in 9 ps and then to 100 K, and relaxed it. r²SCAN at 500 eV (PAW, Γ point, dipole correction) then relaxed it for up to 12 steps, towards 0.12 eV/Å. Atoms tagged 0 stayed where the potentials put them, and those tagged 2 moved as one body. The undoped stacks' and crystalline oxides' values were calculated beforehand in the DFT code, with the same PAW files. A threshold shift is the vacuum step of a blank, which is the same stack with a layer of HfO₂, less this stack's. The blank's layer has as many cations as this one. What HSE06 adds to the blank is taken from a blank with eight. No cell was tested for whether bonds still join the silica to the hafnia.", "check_against_measurements": "At this dose the method failed its check. With La, Al and Y, mean shifts from the blank were 0.165 V off, where predicting no shift gives 0.166, though the three came out in the measured order. From the stack with no layer, which wasn't the check's zero, they were 0.05 V off. The measured values were interpolated or scaled from other doses, and the other elements and quantities are unchecked at this one. No measured shift was compared for V. Measured with Y alone, in other stacks: −0.14 V for 0.1 nm of its oxide, and −0.22 V for 0.7 nm (Zheng et al., IEEE Transactions on Electron Devices, 2022).", "limits": "There is no silicon channel, gate metal or fixed charge, and the layer was put at the interface by hand. The potentials have no explicit long-range electrostatics. PET-MAD's energies favour large dipoles more than r²SCAN's do, so it probably exaggerates differences between layers. The slab's free faces can set its gap. The melt's height is fixed by an assumed volume for each oxide, which the added thickness mostly repeats.", "note": "This is one small glass. Its step scatters from glass to glass by 0.6 to 1.2 V, depending on the layer, so only the mean of many is a prediction. A state's shares are as the DFT code divides it among the atoms, and another division would give other shares.", "zero_of_the_shifts": "The blank only adds HfO₂ to HfO₂, which should shift nothing, yet its vacuum step lies 0.21 ± 0.05 V from that of the stack with no layer, for an unknown cause. So the zero of these shifts is unsure by about that much, and those from the blank were mostly more negative than the measured ones. This layer's mean shift is negative from the blank and positive from the stack with no layer, so the calculation doesn't show which way it moves a threshold.", "threshold_shift_of_all_cells_V": {"mean": -0.202, "standard_error": 0.075, "cells": 128, "mean_from_the_stack_with_no_layer": 0.011}, "r2SCAN": {"vacuum_step_hafnia_less_silica_eV": -1.535, "slab_gap_eV": 2.036, "highest_filled_state_shares": {"Si": 0.0, "O": 0.95, "Hf": 0.04, "V": 0.0, "Y": 0.0}, "lowest_empty_state_shares": {"Si": 0.0, "O": 0.29, "Hf": 0.03, "V": 0.67, "Y": 0.0}, "threshold_shift_V": 0.869, "largest_force_left_eV_per_angstrom": 0.23, "dopants": {"V": {"effective_coordination_number": 3.69, "oxygen_bond_angstrom": 1.697, "share_of_its_oxygens_on_Si": 0.38, "share_of_its_oxygens_on_Hf": 0.62}, "Y": {"effective_coordination_number": 4.35, "oxygen_bond_angstrom": 2.158, "share_of_its_oxygens_on_Si": 0.44, "share_of_its_oxygens_on_Hf": 0.67}}, "Si_O_Si_bridges": 40, "oxygens_on_one_Si": 16, "O_O_bonds": 0}, "structure_from_the_learned_potentials": {"cell_angstrom": [10.5, 10.5, 28.0], "elements": "Si O Si O O O O O O Si O O Si O O O Si O O O Si O O O Si O O O O O Si O Si Si Si Si Si Si O O O O O Si Si O O O Si O O Si O Si Si O O Si O Si O O O O Si O O O O O Si O O O O Hf O O O O Hf O O Hf O Hf Hf O O O O O Hf O Hf O Hf O Hf Hf Hf O Hf O Hf O Hf O Hf O O Hf O O Hf O Hf O O O O O O Hf Hf Hf Hf O O O O Hf O O O O O O O O O Hf O O V O V Y O Y O O O O O O", "tags": "110101100111101110000000111110101111000111001001001010011001101110010001122221121222121211112112111212122211222112112211121112211222222211112212111111111111", "positions_angstrom": [[0.252, 2.308, 12.872], [10.246, 1.442, 14.128], [9.562, 9.841, 6.441], [10.386, 8.132, 12.141], [8.583, 8.67, 5.833], [10.348, 5.865, 13.971], [1.037, 3.723, 13.085], [3.155, 3.699, 7.996], [9.185, 4.072, 5.736], [0.934, 5.318, 12.783], [9.82, 1.12, 10.118], [9.477, 2.867, 12.03], [7.787, 8.001, 9.636], [2.905, 9.26, 7.729], [3.671, 8.897, 10.328], [5.294, 3.319, 9.514], [2.444, 9.123, 9.347], [1.441, 1.63, 7.432], [7.373, 2.01, 5.916], [2.531, 6.176, 7.446], [7.741, 3.559, 6.367], [5.068, 5.57, 7.726], [2.299, 7.861, 5.506], [6.284, 1.317, 8.187], [0.928, 1.269, 10.33], [1.396, 2.714, 9.72], [9.329, 7.491, 9.801], [3.721, 5.354, 9.905], [1.192, 1.354, 11.944], [8.574, 0.166, 7.458], [7.14, 9.974, 11.843], [7.752, 3.458, 8.023], [6.483, 8.824, 15.612], [6.678, 2.672, 8.991], [4.712, 4.285, 10.679], [8.71, 1.791, 11.1], [7.122, 0.737, 6.931], [2.515, 6.272, 5.829], [0.587, 4.054, 7.452], [4.889, 8.656, 15.389], [7.505, 2.449, 10.329], [0.518, 5.852, 11.316], [2.121, 0.061, 5.528], [1.067, 1.28, 5.863], [6.538, 6.335, 11.823], [4.037, 5.784, 5.352], [10.129, 0.573, 5.529], [1.358, 7.94, 9.778], [3.575, 5.255, 8.28], [0.416, 9.106, 6.953], [5.385, 7.218, 12.5], [7.108, 8.424, 6.532], [5.976, 4.856, 11.475], [5.492, 5.781, 6.166], [1.964, 9.177, 6.403], [7.511, 9.444, 10.338], [5.604, 10.252, 12.132], [1.657, 3.068, 8.168], [7.347, 8.009, 8.092], [7.723, 8.48, 18.266], [6.864, 6.913, 10.351], [6.373, 9.893, 6.373], [7.346, 10.154, 15.268], [2.43, 5.747, 13.252], [0.16, 7.392, 10.721], [0.985, 2.749, 5.154], [1.237, 5.369, 5.28], [3.245, 3.162, 14.592], [6.233, 7.219, 5.9], [6.572, 4.59, 5.84], [0.334, 4.105, 5.851], [7.744, 8.936, 12.92], [5.564, 6.551, 17.054], [2.39, 8.241, 21.026], [0.627, 3.308, 22.841], [4.139, 7.128, 21.312], [5.884, 5.721, 20.827], [4.121, 6.814, 19.145], [7.308, 7.444, 15.22], [7.643, 0.501, 22.778], [5.799, 5.325, 18.669], [4.135, 3.312, 22.839], [0.633, 0.499, 22.784], [4.132, 1.877, 21.314], [7.736, 7.028, 18.973], [0.639, 7.125, 21.319], [9.368, 5.423, 18.811], [7.631, 3.31, 22.837], [5.618, 4.115, 16.774], [9.847, 1.083, 16.908], [8.037, 4.618, 15.184], [4.968, 5.042, 14.08], [9.381, 4.46, 22.414], [0.648, 9.632, 18.843], [4.074, 8.07, 17.343], [2.377, 0.464, 20.829], [0.851, 2.649, 17.429], [4.172, 1.6, 19.201], [4.17, 2.756, 17.433], [2.381, 4.46, 22.414], [9.395, 0.27, 18.788], [5.883, 2.992, 21.019], [2.471, 0.055, 18.678], [4.131, 5.751, 22.78], [0.629, 1.874, 21.312], [4.145, 8.56, 22.841], [9.271, 0.12, 15.246], [0.59, 6.78, 19.113], [5.884, 4.461, 22.408], [7.638, 8.56, 22.838], [5.889, 8.244, 21.017], [5.939, 0.41, 18.712], [10.055, 8.839, 14.993], [9.382, 5.72, 20.833], [2.384, 5.438, 18.649], [2.498, 6.72, 17.124], [9.392, 9.713, 22.41], [9.392, 8.242, 21.025], [2.419, 3.947, 17.21], [9.698, 6.088, 16.779], [0.43, 4.229, 18.669], [0.644, 8.557, 22.846], [2.462, 9.264, 17.049], [6.237, 5.53, 15.476], [9.016, 7.678, 13.537], [7.634, 1.876, 21.308], [5.892, 9.71, 22.409], [7.612, 9.61, 19.384], [4.173, 4.224, 18.947], [5.886, 0.468, 20.827], [7.63, 5.753, 22.786], [7.639, 7.127, 21.313], [4.135, 0.501, 22.782], [2.38, 2.988, 21.029], [9.387, 0.467, 20.822], [2.375, 5.716, 20.831], [9.034, 8.988, 17.467], [8.084, 0.755, 12.153], [4.283, 9.542, 18.768], [7.692, 1.54, 19.145], [0.633, 5.749, 22.791], [2.39, 9.71, 22.414], [7.652, 4.512, 18.665], [9.381, 2.995, 21.02], [3.546, 4.285, 13.49], [6.426, 8.911, 17.337], [9.638, 5.029, 15.428], [4.14, 8.819, 12.36], [2.453, 1.453, 17.217], [0.653, 8.1, 17.225], [3.828, 3.581, 11.881], [5.497, 1.312, 17.052], [7.86, 6.21, 12.754], [10.415, 3.645, 15.829], [0.561, 1.643, 19.171], [1.704, 0.029, 9.718]]}, "structure_after_r2SCAN": {"cell_angstrom": [10.5, 10.5, 28.0], "elements": "Si O Si O O O O O O Si O O Si O O O Si O O O Si O O O Si O O O O O Si O Si Si Si Si Si Si O O O O O Si Si O O O Si O O Si O Si Si O O Si O Si O O O O Si O O O O O Si O O O O Hf O O O O Hf O O Hf O Hf Hf O O O O O Hf O Hf O Hf O Hf Hf Hf O Hf O Hf O Hf O Hf O O Hf O O Hf O Hf O O O O O O Hf Hf Hf Hf O O O O Hf O O O O O O O O O Hf O O V O V Y O Y O O O O O O", "tags": "110101100111101110000000111110101111000111001001001010011001101110010001122221121222121211112112111212122211222112112211121112211222222211112212111111111111", "positions_angstrom": [[0.39, 2.535, 12.767], [10.42, 1.795, 14.1], [9.562, 9.841, 6.441], [10.286, 8.271, 11.931], [8.583, 8.67, 5.833], [10.482, 6.145, 13.808], [1.145, 3.95, 12.943], [3.155, 3.699, 7.996], [9.185, 4.072, 5.736], [1.107, 5.537, 12.682], [10.015, 1.113, 10.041], [9.625, 2.974, 11.846], [7.98, 8.06, 9.576], [2.905, 9.26, 7.729], [3.91, 8.966, 10.228], [5.386, 3.345, 9.59], [2.62, 9.215, 9.344], [1.441, 1.63, 7.432], [7.373, 2.01, 5.916], [2.531, 6.176, 7.446], [7.741, 3.559, 6.367], [5.068, 5.57, 7.726], [2.299, 7.861, 5.506], [6.284, 1.317, 8.187], [1.098, 1.33, 10.338], [1.467, 2.794, 9.734], [9.534, 7.559, 9.505], [3.755, 5.373, 9.899], [1.326, 1.482, 11.948], [8.574, 0.166, 7.458], [7.358, 10.078, 11.706], [7.752, 3.458, 8.023], [6.874, 9.221, 15.536], [6.719, 2.647, 9.009], [4.804, 4.382, 10.691], [8.904, 1.795, 11.011], [7.122, 0.737, 6.931], [2.515, 6.272, 5.829], [0.587, 4.054, 7.452], [5.296, 9.053, 15.306], [7.605, 2.319, 10.288], [0.682, 6.028, 11.21], [2.121, 0.061, 5.528], [1.067, 1.28, 5.863], [6.586, 6.493, 11.932], [4.037, 5.784, 5.352], [10.129, 0.573, 5.529], [1.519, 8.091, 9.781], [3.575, 5.255, 8.28], [0.416, 9.106, 6.953], [5.364, 7.41, 12.401], [7.108, 8.424, 6.532], [6.059, 5.049, 11.422], [5.492, 5.781, 6.166], [1.964, 9.177, 6.403], [7.763, 9.54, 10.214], [5.848, 10.533, 11.868], [1.657, 3.068, 8.168], [7.347, 8.009, 8.092], [8.224, 8.921, 18.114], [7.297, 7.021, 10.585], [6.373, 9.893, 6.373], [7.713, 10.533, 15.11], [2.579, 5.946, 13.227], [0.253, 7.518, 10.575], [0.985, 2.749, 5.154], [1.237, 5.369, 5.28], [3.357, 3.433, 14.619], [6.233, 7.219, 5.9], [6.572, 4.59, 5.84], [0.334, 4.105, 5.851], [7.684, 8.942, 12.795], [5.987, 6.938, 16.866], [2.899, 8.665, 20.917], [1.136, 3.732, 22.732], [4.648, 7.551, 21.204], [6.393, 6.145, 20.718], [4.633, 7.226, 19.031], [7.753, 7.852, 15.249], [8.152, 0.925, 22.669], [6.276, 5.739, 18.505], [4.644, 3.736, 22.731], [1.142, 0.923, 22.675], [4.641, 2.3, 21.206], [8.285, 7.469, 18.801], [1.148, 7.549, 21.211], [9.849, 5.817, 18.713], [8.139, 3.734, 22.728], [6.09, 4.518, 16.672], [10.349, 1.502, 16.824], [8.455, 4.92, 15.379], [5.157, 5.272, 14.116], [9.89, 4.884, 22.305], [1.106, 10.016, 18.764], [4.524, 8.458, 17.255], [2.886, 0.888, 20.72], [1.348, 3.046, 17.313], [4.679, 2.014, 19.098], [4.661, 3.168, 17.334], [2.89, 4.883, 22.306], [9.885, 0.719, 18.686], [6.391, 3.416, 20.91], [2.932, 0.46, 18.577], [4.64, 6.175, 22.672], [1.138, 2.298, 21.203], [4.654, 8.984, 22.732], [9.631, 0.421, 15.247], [1.093, 7.179, 19.03], [6.393, 4.885, 22.3], [8.147, 8.984, 22.73], [6.398, 8.668, 20.909], [6.415, 0.815, 18.606], [10.306, 9.159, 14.704], [9.891, 6.144, 20.725], [2.865, 5.821, 18.559], [2.961, 7.108, 17.045], [9.901, 10.136, 22.301], [9.901, 8.666, 20.917], [2.912, 4.351, 17.133], [10.23, 6.507, 16.693], [0.91, 4.62, 18.562], [1.152, 8.981, 22.738], [2.903, 9.66, 16.954], [6.653, 5.906, 15.251], [9.128, 7.931, 13.519], [8.143, 2.3, 21.199], [6.4, 10.133, 22.301], [8.138, 10.013, 19.267], [4.67, 4.634, 18.859], [6.395, 0.892, 20.718], [8.139, 6.177, 22.678], [8.147, 7.551, 21.205], [4.644, 0.925, 22.674], [2.889, 3.412, 20.92], [9.896, 0.891, 20.714], [2.884, 6.14, 20.722], [9.489, 9.489, 17.251], [8.431, 0.729, 12.117], [4.744, 9.953, 18.663], [8.186, 1.95, 19.024], [1.142, 6.173, 22.682], [2.899, 10.134, 22.306], [8.129, 4.94, 18.61], [9.89, 3.418, 20.912], [3.738, 4.534, 13.519], [6.877, 9.34, 17.253], [10.05, 5.376, 15.406], [4.356, 9.168, 12.239], [2.945, 1.846, 17.116], [1.129, 8.469, 17.189], [3.973, 3.725, 11.953], [5.978, 1.704, 16.945], [7.648, 6.298, 13.182], [10.941, 4.038, 15.709], [1.09, 2.038, 19.068], [1.992, 0.155, 9.781]]}, "run_times": ["melt and quench of 2 cells with the learned potential PET-MAD, 64 runs (156 atoms): 1,928 to 7,287 s each on 4 vCPUs (AMD EPYC, Intel Xeon).", "r²SCAN relaxation, 128 runs (156 atoms): 80 to 894 s each on 16 vCPUs (AMD EPYC, Intel Xeon).", "HSE06 single point, 4 runs (156 atoms): 507 to 569 s each on 16 vCPUs (AMD EPYC)."]}